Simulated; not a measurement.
{"material": "amorphous SiO₂/largely crystalline HfO₂ with an oxide layer of 50% Ra and 50% Zr", "family": "dipole layers between amorphous silica and largely crystalline hafnia", "design": {"dopant": "Zr", "codopant": "Ra", "share": 50}, "added_cations_1e14_per_cm2": {"Ra": 3.63, "Zr": 3.63}, "method": "Learned potentials made this structure. NEP89 quenched the two films, and PET-MAD relaxed them, and then, with every mass set to 25 u, melted the middle of the stack at 5000 K, held it at 3200 K for 4.5 ps, cooled it to 1400 K in 9 ps and then to 100 K, and relaxed it. r²SCAN at 500 eV (PAW, Γ point, dipole correction) then relaxed it for up to 12 steps, towards 0.12 eV/Å. Atoms tagged 0 stayed where the potentials put them, and those tagged 2 moved as one body. The undoped stacks' and crystalline oxides' values were calculated beforehand in the DFT code, with the same PAW files. A threshold shift is the vacuum step of a blank, which is the same stack with a layer of HfO₂, less this stack's.", "check_against_measurements": "This method missed its check: for six elements, differences between mean shifts were 0.32 V off, where 0.25 was allowed and predicting no change gives 0.44. That supports a large change's direction, and not its size. The other quantities are unchecked. No measured shift was compared for Ra. No measured shift was compared for Zr.", "limits": "There is no silicon channel, gate metal or fixed charge, and the layer was put at the interface by hand. The potentials have no explicit long-range electrostatics. PET-MAD's energies favour large dipoles more than r²SCAN's do, so it probably exaggerates differences between layers. The slab's free faces can set its gap. The melt's height is fixed by an assumed volume for each oxide, which the added thickness mostly repeats.", "note": "This is one small glass. Its step scatters from glass to glass by 0.6 to 1.2 V, depending on the layer, so only the mean of many is a prediction. A state's shares are as the DFT code divides it among the atoms, and another division would give other shares.", "zero_of_the_shifts": "The blank only adds HfO₂ to HfO₂, which should shift nothing, yet its vacuum step lies 0.26 ± 0.05 V from that of the stack with no layer, for an unknown cause. So the zero of these shifts is unsure by about that much, and those from the blank were mostly more negative than the measured ones.", "threshold_shift_of_all_cells_V": {"mean": -0.737, "standard_error": 0.071, "cells": 128, "mean_from_the_stack_with_no_layer": -0.472}, "r2SCAN": {"vacuum_step_hafnia_less_silica_eV": -0.567, "slab_gap_eV": 3.633, "highest_filled_state_shares": {"Si": 0.0, "O": 0.94, "Hf": 0.05, "Zr": 0.0, "Ra": 0.01}, "lowest_empty_state_shares": {"Si": 0.02, "O": 0.38, "Hf": 0.07, "Zr": 0.51, "Ra": 0.02}, "threshold_shift_V": -1.228, "largest_force_left_eV_per_angstrom": 0.439, "dopants": {"Ra": {"effective_coordination_number": 6.35, "oxygen_bond_angstrom": 2.864, "share_of_its_oxygens_on_Si": 0.21, "share_of_its_oxygens_on_Hf": 0.79}, "Zr": {"effective_coordination_number": 4.86, "oxygen_bond_angstrom": 2.052, "share_of_its_oxygens_on_Si": 0.33, "share_of_its_oxygens_on_Hf": 0.53}}, "Si_O_Si_bridges": 45, "oxygens_on_one_Si": 6, "O_O_bonds": 0}, "structure_from_the_learned_potentials": {"cell_angstrom": [10.5, 10.5, 30.0], "elements": "Si O O Si O O Si O O O O O O O O O O O Si Si O Si O O O O Si Si O O Si O O Si Si O Si O Si Si O O O O Si Si O O O O O O O Si Si O O O Si Si Si O O Si O O O Si O O O Si O O O O Hf O O O O Hf O O O O Hf O O O O O O Hf O Hf O O Hf O O O O Hf Hf Hf Hf Hf O Hf Hf Hf Hf O Hf Hf Hf O Hf O O O O Hf O Hf O O O O O O O O O O Hf O O Hf O Hf O O O Zr O O Zr Ra Ra O O O O Zr O O O O Ra O Ra Zr", "tags": "00100110100011011001000010011011101100100111100001101101110010010111010111121121111211222212122221221222112121112122112211122111221212221122211211111111111111111111", "positions_angstrom": [[9.808, 4.388, 6.204], [6.827, 3.411, 7.998], [10.045, 7.202, 12.33], [0.954, 9.727, 6.652], [6.502, 7.398, 5.656], [4.919, 6.882, 10.121], [2.928, 4.49, 9.398], [2.878, 5.903, 8.56], [8.568, 7.637, 9.99], [0.759, 0.532, 5.666], [5.803, 4.938, 6.208], [9.678, 7.114, 7.66], [5.446, 5.52, 12.549], [3.129, 10.217, 11.395], [9.866, 4.404, 7.819], [3.147, 8.394, 9.475], [9.162, 3.256, 10.066], [4.779, 7.23, 7.493], [6.358, 0.833, 6.64], [7.971, 2.765, 11.077], [8.28, 4.0, 5.81], [10.03, 7.358, 6.097], [0.396, 3.266, 5.712], [7.738, 0.859, 7.539], [6.086, 4.715, 10.242], [0.888, 8.255, 5.971], [6.811, 3.658, 6.402], [0.286, 8.618, 12.365], [1.135, 8.647, 10.988], [4.859, 0.7, 7.356], [10.281, 4.24, 9.362], [3.226, 7.89, 12.378], [4.54, 2.804, 13.764], [3.263, 0.778, 7.79], [5.862, 3.448, 9.279], [3.448, 4.874, 10.909], [3.914, 7.117, 8.836], [10.159, 9.804, 7.674], [3.026, 2.27, 13.373], [6.037, 6.415, 6.851], [4.265, 3.652, 8.817], [7.878, 6.173, 11.925], [6.616, 2.31, 10.257], [1.408, 3.866, 9.439], [4.924, 5.553, 11.018], [0.844, 1.93, 6.517], [7.196, 6.24, 8.01], [6.655, 10.052, 5.659], [10.175, 5.834, 5.53], [2.869, 2.268, 11.757], [10.076, 5.565, 10.281], [2.39, 1.992, 7.08], [1.013, 8.974, 13.738], [2.421, 1.037, 10.812], [7.415, 8.677, 6.053], [7.537, 3.688, 12.344], [0.782, 1.006, 10.903], [3.051, 1.141, 9.345], [9.21, 0.554, 8.186], [8.287, 7.394, 8.428], [9.751, 0.524, 11.116], [6.299, 2.237, 5.795], [8.869, 8.301, 5.409], [2.764, 8.664, 11.049], [10.222, 1.77, 7.716], [5.11, 9.303, 14.124], [4.629, 4.107, 19.781], [7.035, 5.168, 12.802], [7.6, 8.695, 7.695], [8.986, 0.298, 9.74], [2.43, 9.941, 7.32], [9.179, 6.622, 11.104], [1.291, 5.6, 15.874], [1.333, 7.164, 18.479], [0.021, 2.739, 19.776], [6.278, 9.068, 24.58], [4.21, 3.691, 17.861], [2.545, 2.646, 20.587], [2.78, 9.071, 24.582], [6.679, 2.565, 20.589], [1.407, 0.363, 18.578], [7.789, 7.653, 20.393], [4.14, 9.452, 18.324], [4.525, 6.666, 22.578], [8.047, 10.393, 16.19], [6.42, 5.625, 20.968], [4.523, 2.668, 24.154], [9.776, 6.63, 24.539], [1.026, 9.39, 22.769], [2.776, 3.816, 24.591], [10.332, 2.806, 16.288], [6.274, 1.375, 24.525], [2.258, 9.967, 15.923], [2.777, 0.005, 23.048], [1.019, 1.42, 22.569], [6.278, 0.006, 23.052], [4.522, 1.415, 22.568], [5.903, 0.159, 20.926], [9.778, 0.01, 23.055], [9.778, 9.073, 24.586], [10.427, 5.395, 20.591], [4.528, 9.388, 22.763], [8.027, 1.419, 22.572], [4.528, 7.922, 24.158], [6.934, 1.313, 16.888], [4.312, 9.365, 20.262], [1.024, 2.668, 24.159], [1.071, 7.158, 20.52], [6.271, 3.816, 24.581], [1.073, 1.145, 20.398], [7.826, 0.829, 20.347], [1.409, 4.132, 19.928], [8.029, 7.922, 24.159], [4.515, 1.738, 18.697], [6.275, 5.256, 23.058], [2.775, 5.257, 23.064], [2.576, 6.418, 17.098], [7.056, 5.199, 14.422], [1.027, 7.924, 24.164], [9.775, 1.377, 24.529], [7.945, 6.869, 18.652], [2.858, 0.123, 20.966], [3.014, 2.386, 16.685], [9.777, 5.26, 23.065], [8.03, 6.668, 22.576], [1.492, 3.647, 16.017], [9.85, 8.07, 20.476], [2.169, 4.396, 18.061], [8.027, 4.142, 22.772], [8.031, 9.391, 22.766], [6.137, 3.406, 17.042], [2.777, 6.629, 24.535], [5.701, 7.908, 20.17], [2.772, 1.374, 24.52], [1.026, 4.143, 22.777], [6.28, 6.626, 24.529], [4.558, 6.164, 20.344], [8.03, 1.561, 18.512], [4.522, 4.139, 22.766], [8.025, 2.67, 24.158], [9.774, 3.819, 24.591], [4.742, 2.243, 20.622], [9.762, 0.331, 20.926], [1.023, 6.671, 22.581], [3.263, 0.716, 13.872], [3.06, 0.438, 17.398], [4.3, 6.116, 18.275], [2.635, 5.443, 20.949], [5.254, 0.696, 14.366], [9.937, 9.078, 17.86], [9.903, 1.035, 14.583], [9.65, 9.785, 12.141], [6.797, 2.045, 14.918], [1.795, 2.974, 14.101], [4.108, 4.74, 16.008], [3.041, 8.864, 14.28], [3.464, 7.577, 15.727], [7.772, 9.48, 19.518], [5.149, 0.48, 16.325], [8.768, 1.581, 11.902], [8.131, 4.269, 19.189], [3.049, 7.863, 20.566], [5.953, 7.953, 16.932], [5.672, 3.917, 15.109]]}, "structure_after_r2SCAN": {"cell_angstrom": [10.5, 10.5, 30.0], "elements": "Si O O Si O O Si O O O O O O O O O O O Si Si O Si O O O O Si Si O O Si O O Si Si O Si O Si Si O O O O Si Si O O O O O O O Si Si O O O Si Si Si O O Si O O O Si O O O Si O O O O Hf O O O O Hf O O O O Hf O O O O O O Hf O Hf O O Hf O O O O Hf Hf Hf Hf Hf O Hf Hf Hf Hf O Hf Hf Hf O Hf O O O O Hf O Hf O O O O O O O O O O Hf O O Hf O Hf O O O Zr O O Zr Ra Ra O O O O Zr O O O O Ra O Ra Zr", "tags": "00100110100011011001000010011011101100100111100001101101110010010111010111121121111211222212122221221222112121112122112211122111221212221122211211111111111111111111", "positions_angstrom": [[9.808, 4.388, 6.204], [6.827, 3.411, 7.998], [9.865, 7.29, 12.4], [0.954, 9.727, 6.652], [6.502, 7.398, 5.656], [4.943, 6.846, 10.077], [2.93, 4.494, 9.401], [2.878, 5.903, 8.56], [8.538, 7.629, 9.993], [0.759, 0.532, 5.666], [5.803, 4.938, 6.208], [9.678, 7.114, 7.66], [5.459, 5.538, 12.548], [2.898, 10.116, 11.343], [9.866, 4.404, 7.819], [3.177, 8.414, 9.418], [9.154, 3.316, 10.111], [4.779, 7.23, 7.493], [6.358, 0.833, 6.64], [7.969, 2.736, 11.097], [8.28, 4.0, 5.81], [10.03, 7.358, 6.097], [0.396, 3.266, 5.712], [7.738, 0.859, 7.539], [6.069, 4.682, 10.267], [0.888, 8.255, 5.971], [6.811, 3.658, 6.402], [0.414, 8.515, 12.399], [1.175, 8.273, 10.983], [4.859, 0.7, 7.356], [10.282, 4.275, 9.38], [3.492, 7.792, 12.222], [4.98, 2.347, 13.751], [3.263, 0.778, 7.79], [5.863, 3.433, 9.291], [3.44, 4.87, 10.91], [3.914, 7.117, 8.836], [10.159, 9.804, 7.674], [3.467, 1.768, 13.443], [6.037, 6.415, 6.851], [4.265, 3.652, 8.817], [7.895, 6.011, 11.854], [6.638, 2.277, 10.227], [1.406, 3.878, 9.43], [4.916, 5.556, 11.034], [0.844, 1.93, 6.517], [7.196, 6.24, 8.01], [6.655, 10.052, 5.659], [10.175, 5.834, 5.53], [3.077, 2.082, 11.872], [10.126, 5.624, 10.277], [2.39, 1.992, 7.08], [1.282, 8.702, 13.707], [2.45, 1.04, 10.809], [7.415, 8.677, 6.053], [7.438, 3.59, 12.374], [0.816, 1.185, 10.797], [3.126, 1.146, 9.351], [9.21, 0.554, 8.186], [8.287, 7.394, 8.428], [9.848, 0.574, 11.118], [6.299, 2.237, 5.795], [8.869, 8.301, 5.409], [2.78, 8.55, 11.005], [10.222, 1.77, 7.716], [5.546, 8.826, 14.195], [5.506, 3.712, 19.746], [7.02, 5.11, 12.806], [7.6, 8.695, 7.695], [9.058, 0.278, 9.752], [2.43, 9.941, 7.32], [9.164, 6.624, 11.115], [1.817, 5.146, 15.896], [2.044, 6.874, 18.384], [0.795, 2.291, 19.775], [7.163, 8.722, 24.48], [4.742, 3.27, 17.946], [3.44, 2.208, 20.263], [3.665, 8.724, 24.482], [7.614, 2.186, 20.468], [2.016, -0.312, 18.608], [8.586, 7.154, 20.259], [4.886, 9.09, 18.151], [5.41, 6.319, 22.477], [7.894, 9.881, 16.106], [7.294, 5.32, 20.842], [5.408, 2.321, 24.054], [10.661, 6.283, 24.439], [1.912, 9.043, 22.668], [3.662, 3.47, 24.491], [10.712, 2.614, 16.447], [7.159, 1.028, 24.424], [2.606, 9.603, 15.834], [3.662, -0.342, 22.948], [1.904, 1.073, 22.469], [7.164, -0.341, 22.952], [5.408, 1.068, 22.468], [6.754, -0.211, 20.81], [10.663, -0.337, 22.954], [10.663, 8.726, 24.486], [11.186, 5.033, 20.623], [5.413, 9.041, 22.663], [8.912, 1.072, 22.472], [5.413, 7.575, 24.058], [7.122, 0.96, 17.067], [5.16, 8.973, 20.087], [1.909, 2.321, 24.059], [1.867, 6.81, 20.414], [7.156, 3.47, 24.481], [1.91, 0.691, 20.297], [8.712, 0.4, 20.209], [2.136, 3.71, 20.039], [8.914, 7.575, 24.059], [5.578, 1.284, 18.579], [7.16, 4.91, 22.958], [3.66, 4.91, 22.964], [3.182, 5.985, 17.032], [7.126, 5.101, 14.42], [1.912, 7.577, 24.064], [10.66, 1.03, 24.429], [8.841, 6.456, 18.502], [3.747, -0.25, 20.864], [3.324, 1.915, 17.173], [10.662, 4.913, 22.965], [8.915, 6.321, 22.476], [1.984, 3.214, 16.195], [10.654, 7.665, 20.416], [2.714, 4.115, 18.16], [8.912, 3.795, 22.671], [8.916, 9.044, 22.666], [6.65, 3.097, 17.014], [3.662, 6.282, 24.435], [6.504, 7.505, 19.902], [3.658, 1.028, 24.419], [1.911, 3.796, 22.676], [7.165, 6.279, 24.429], [5.39, 5.775, 20.203], [8.682, 1.03, 18.296], [5.407, 3.792, 22.666], [8.91, 2.324, 24.058], [10.659, 3.472, 24.491], [5.712, 1.843, 20.537], [10.619, -0.081, 20.86], [1.908, 6.324, 22.481], [3.858, 0.189, 13.66], [3.55, -0.103, 17.316], [4.944, 5.626, 18.16], [3.485, 5.054, 20.861], [5.871, 0.232, 14.288], [10.512, 8.55, 17.71], [10.052, 0.792, 14.803], [9.984, 9.876, 12.19], [7.299, 1.716, 14.974], [2.277, 2.273, 14.383], [4.44, 4.098, 16.011], [3.432, 8.55, 14.229], [3.89, 7.205, 15.625], [8.604, 9.045, 19.514], [5.29, 0.415, 16.107], [8.789, 1.552, 11.895], [9.074, 3.793, 18.813], [3.893, 7.488, 20.44], [6.59, 7.524, 16.618], [6.105, 3.465, 15.09]]}, "run_times": ["melt and quench of 2 cells with the learned potential PET-MAD, 64 runs (164 atoms): 1,951 to 5,797 s each on 4 vCPUs (AMD EPYC, Intel Xeon).", "r²SCAN relaxation, 128 runs (164 atoms): 260 to 1,866 s each on 16 vCPUs (AMD EPYC, Intel Xeon).", "HSE06 single point, 4 runs (164 atoms): 632 to 1,075 s each on 16 vCPUs (AMD EPYC, Intel Xeon)."]}